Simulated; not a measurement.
{"formula": "Cs2PuO2Cl4", "space_group": "C2/m", "property": "orbital make-up of the electronic states", "method": {"name": "r²SCAN+U (U = 1 eV on Pu), with Löwdin's projections of the states", "program": "dft", "known_error": "We haven't tested it with a U on an f shell, and without a U another choice of orbitals often changes a share by 10 to 60% of itself, and typically moves a centre by 0.1 eV, or by 0.3 for an early metal's d and 0.7 for a metal's p."}, "notes": ["The DFT code projects the states on free atoms' orbitals, made orthogonal by Löwdin's method, and our own script averages over energy, so counts and shares are approximate.", "A shell's centre is the mean energy of the middle 80% of its filled states, over all its element's atoms, and its marks are the means around their 10% and 90% points. Its count includes its share of the bonds, so a formally empty shell has one too.", "What a shell has below the lowest energy that is counted, as in the 2s bands of N, O and F, is left out, so its count can be short.", "Energies are from the valence-band top, and states are counted down to −12 eV, or −17 for Cs 5p. A shell may have gaps between its marks, so its centre is a mean and needn't be a level. Weight in a distant band can pull a mark far out, and the centre too.", "The U lowers the filled states of the shell that it acts on and raises the empty ones, so these figures depend on its size.", "In reality the 5f states of Pu are much changed by spin–orbit coupling and by correlation, which are left out, so their figures are only a rough guide.", "The shares of the highest filled and the lowest empty state are means over any states that are degenerate with them. Those within 0.3 eV can differ, since a flatter band nearby can outweigh that state.", "The rest of the states lies in shells that aren't named, such as most elements' outer s, or in no orbital, as between the atoms. Most metals' empty p shells aren't projected on, so their neighbours' counts and shares take in part of that weight.", "The empty d shell of Cs isn't projected on, so the other atoms' shares take in part of that weight.", "The d shell of Pu is wide enough to take in part of the neighbours' states, so its weight in the filled states can be too high.", "These states are calculated without spin–orbit coupling, which would split Cs 5p.", "The remaining notes are on the crystal's structure and ground state.", "r²SCAN+U can choose the wrong magnetic order, or give one to a crystal that really has none."], "caution": "The crystal's structure or ground state is in some doubt; see the notes after the results.", "structure": {"cell": {"a": 11.962, "b": 7.774, "c": 5.85, "beta": 97.57}, "sites": [["Cs", "4i", 0.3406, 0, 0.6928], ["Pu", "2a", 0, 0, 0], ["O", "4i", 0.1099, 0, 0.2261], ["Cl", "8j", 0.1022, 0.2502, 0.7895]], "relaxed_in": "r²SCAN+U (U = 1 eV on Pu)", "starting_structure": "a measured one from the Crystallography Open Database"}, "values": {"filled_shells": {"Cs 5p": {"electrons_per_atom": 6.0, "centre_eV": -6.0, "lower_mark_eV": -6.1, "upper_mark_eV": -5.8}, "Pu 6d": {"electrons_per_atom": 1.7, "centre_eV": -2.98, "lower_mark_eV": -3.9, "upper_mark_eV": -1.4}, "Pu 5f": {"electrons_per_atom": 4.9, "centre_eV": -2.01, "lower_mark_eV": -3.1, "upper_mark_eV": -0.5}, "O 2p": {"electrons_per_atom": 4.1, "centre_eV": -3.31, "lower_mark_eV": -3.7, "upper_mark_eV": -2.0}, "Cl 3p": {"electrons_per_atom": 5.5, "centre_eV": -0.98, "lower_mark_eV": -2.0, "upper_mark_eV": -0.4}}, "shares_within_0.3_eV_of_the_valence_band_top_percent": {"Cl 3p": 83, "Pu 5f": 12, "O 2p": 3, "the rest": 2}, "shares_within_0.3_eV_of_the_conduction_band_bottom_percent": {"Pu 5f": 90, "Cl 3p": 8, "the rest": 1}, "shares_of_the_highest_filled_state_percent": {"Cl 3p": 79, "Pu 5f": 19, "the rest": 1}, "shares_of_the_lowest_empty_state_percent": {"Pu 5f": 91, "Cl 3p": 7, "the rest": 2}, "other_spins_edge_below_the_valence_band_top_eV": 0.23, "other_spins_edge_above_the_conduction_band_bottom_eV": 0.32, "top_and_bottom_have_opposite_spins": false}, "ground_state": {"method": "r²SCAN+U", "program": "dft", "energy_above_hull_meV_per_atom": 0, "magnetic_order": "ferromagnetic", "kind_of_order_is_decided_in_this_method": false}, "notes_on_the_results": {"notes": ["The highest energy at which Cs 5p holds most of the states is −5.85 eV, and the next band begins 2.05 eV above that.", "The remaining notes are on the crystal's structure and ground state.", "The ground state's moments on plutonium are the spins alone, without the orbital moments that spin–orbit coupling brings. The real moments on plutonium, and their order, may be quite different, or they may vanish.", "The magnetic order is undecided, since the lowest states are too close to rank with confidence.", "The gap depends on the order: in r²SCAN+U and on the same k-points, another state, with opposed spins and no net moment, has a gap that is 0.08 eV wider.", "The electrons with a U may settle in several states, and this is the lowest that a search found in this cell."]}, "run_times": {"this_property": ["r²SCAN+U single point with density of states (9 atoms, 80 k-points, 810-point k-mesh for the density of states, spin-polarised): 47 s on 16 vCPUs (AMD EPYC)."]}}